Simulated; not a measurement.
{"formula": "MgZnSe2", "space_group": "P-4m2", "property": "barrier to an atom's migration", "of": {"atom": "Se", "mechanism": "interstitial", "path": "the easiest"}, "method": {"name": "r²SCAN+rVV10 in a supercell, on paths from nudged elastic bands in the learned potential PET-MAD", "program": "The DFT code, with UPET 0.3.1 and ASE 3.30 for the paths", "known_error": "For insulators' own interstitials we have compared only four barriers with measurements, and plain r²SCAN was 0.2 to 0.4 eV too low for F in three fluorites, and 0.06 for Ag in AgBr."}, "notes": ["The barrier is the least energy, above the lowest form of one isolated interstitial, at which the hops that were found join into an endless path. The energy to make the interstitial, its binding to other defects, and zero-point motion are left out.", "The supercell has 64 atoms and repeats every 11.6 Å, with the crystal's lattice held. The supercell is neutral, but its interstitial may pass charge to the crystal's bands, and a real one may be charged.", "The potential's own values, the hops' lengths, the neighbours at the saddle and the size corrections come from structures that the learned potential PET-MAD relaxed and DFT didn't. The potential was trained on r²SCAN.", "Each energy has its own size correction, for the strain between the defect and its periodic copies, which the potential finds in a cell of 256 atoms.", "For such a defect a potential can be much farther from DFT than for a simple ion in a salt.", "Fixed settings of the search for hops, unless a run says otherwise: BFGS relaxes the defect's forms to 0.015 eV/Å or for 150 steps, whichever comes first. A band starts with 5 to 9 images between its ends, and has springs of 1 eV/Å² and the improved tangent. FIRE moves it to 0.3 eV/Å or for 25 steps, and then, with its top image climbing and looser limits for the others, to 0.04 eV/Å or for 80 steps. A band that passes a resting place is split there. A top image that hasn't settled is then moved on its own, by BFGS. A hop is given up if its ends relax to other places, if over 0.12 eV/Å is left on its top image, or if an atom jumps over 2.2 Å between images. In a larger cell BFGS relaxes each form and saddle to 0.01 eV/Å or for 110 steps, with a saddle kept from moving along its band. Any band still running 120 minutes into the search is stopped, and so is any relaxation at 180 minutes.", "Fixed settings of DFT's correction of a hop: it takes up to 10 quasi-Newton steps, which start from the potential's force constants and move no atom over 0.2 Å. They end once the next is predicted to change the energy by under 0.02 eV, or 0.06 after the last that is allowed, and that change is added. A saddle whose first forces reach 0.15 eV/Å (rms) is also tested by a step off it, if any step is left.", "The remaining notes are on the crystal's structure and ground state.", "The gap in r²SCAN+rVV10 is typically 20 to 30% too narrow, by our tests."], "caution": "Some of these results are doubtful; see the notes after them.", "structure": {"cell": {"a": 4.08, "c": 5.817}, "sites": [["Mg", "1a", 0, 0, 0], ["Zn", "1c", 0.5, 0.5, 0.5], ["Se", "2g", 0, 0.5, 0.2629]], "relaxed_in": "r²SCAN+rVV10", "starting_structure": "an ordered model of a disordered alloy, made by putting other elements into a structure from the Materials Project or the Crystallography Open Database and relaxing it with the learned potential PET-OMat"}, "values": {"barrier_eV": 0.39, "path_crosses_the_crystal": "along a, or along a like direction in a separate row", "hops_calculated_in_DFT": [{"between": "form A and form A", "atoms_move_by_Å": [1.67, 1.26, 1.26], "saddle_above_the_lowest_form_eV": 0.39}], "neighbours_of_the_atom_that_moves_farthest": {"at_the_limiting_saddle": "1 Zn at 2.30 Å and 4 Mg at 3.14 Å", "nearest_other_atom_there": "Se at 2.65 Å", "nearest_Zn_there_had_they_not_moved": "1.70 Å"}, "size_correction_in_the_barrier_eV": 0.0, "by_the_learned_potential_alone": {"barrier_eV": 0.41, "energies_along_the_limiting_hop_without_size_correction_eV": [0.0, 0.1, 0.32, 0.41, 0.32, 0.12, 0.0], "limiting_hop_bows_by_Å": 0.0}}, "ground_state": {"method": "r²SCAN+rVV10", "program": "dft", "energy_above_hull_meV_per_atom": 30, "magnetic_order": "none"}, "notes_on_the_results": {"notes": ["As the potential relaxes it, without DFT, the interstitial can rest in several forms. Form A is a pair of Se atoms 2.41 Å apart, in place of one on a site of Se. Form B, which is 0.55 eV higher, is a pair of Se atoms 2.40 Å apart, in place of one on a site of Se.", "For the interstitial and the saddle, DFT's energy is that of a structure which the potential relaxed and DFT didn't, since DFT's forces on it were already small.", "The interstitial and the saddle were both started with a spin, and ended with none.", "On the potential's interstitial and saddle, r²SCAN+rVV10 found forces of 0.06 eV/Å (rms), so small that the energy to be gained by relaxing was only estimated.", "No barrier is given for all three directions, since the search in the learned potential failed to reach the saddle of a hop that may decide the barrier, and a second search, in PET-OMat, gave no sound path either.", "In the supercell the potential has 0.41 eV for the saddle that limits its own easiest path, and on the same structures, with no atom moved, a second potential, PET-OMat, has 0.29 eV.", "The search follows a limited number of forms and hops, and can miss a lower path. Of 36 candidate hops, 20 were followed to a saddle, and 12 of those proved to be several hops in a row.", "The remaining notes are on the crystal's structure and ground state.", "Another structure of this formula, one from Alexandria in space group Pna2_1, lies 6 meV per atom below the crystal."]}, "run_times": {"this_property": ["The learned potential PET-MAD, relaxations and nudged elastic bands for an interstitial's hops (65 atoms, at least 20 paths, minima and saddles relaxed again with 257 atoms): 29 min on 16 vCPUs (Intel Xeon).", "The learned potential PET-MAD, finite-difference Hessian to precondition DFT's steps, 2 runs (65 atoms): 36 s each on 4 vCPUs (Intel Xeon).", "r²SCAN+rVV10 single point, 2 runs (65 atoms, 1 k-point, spin-polarised): 19 to 25 s each on 16 vCPUs (AMD EPYC).", "Together these used 8.1 vCPU-hours."]}}